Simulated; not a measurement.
{"formula": "LaCuO2", "space_group": "R-3m", "property": "thermal expansion", "method": {"name": "the quasi-harmonic approximation to first order (Grüneisen's relation), by finite displacements in r²SCAN", "program": "The DFT code for the forces and stresses, with our own scripts for the phonons and their sums", "known_error": "In our test of r²SCAN on 31 insulators without moments, mostly simple and all bonded in three dimensions, the mean coefficient near 300 K was typically 9% from the measured one, and nine in ten were within 20%, while the seven whose axes were compared, all uniaxial, were typically 1 × 10⁻⁶/K off along an axis and 4 at worst, which a crystal that expands more may exceed."}, "notes": ["The phonons are frozen waves at 4 special wavevectors, in supercells of up to 16 atoms, with the crystal pulled and pushed by up to 0.8%.", "The modes and the stiffness are kept as at 0 K, so above 300 K a real crystal's coefficient usually rises further than these do.", "The full quasi-harmonic approximation, which lets the crystal soften as it swells and here, as a simplification, takes each frequency as a straight line in the strain, tends to overshoot in insulators.", "The listed modes are at the volume of 0 K, and their Grüneisen parameters are for pressure from all sides. A single mode's is less sure than a group's, above all at a low frequency.", "Left out are defects, melting and other changes of phase, and any anharmonicity beyond the modes' shift with strain.", "A mean coefficient is over the directions, and at one temperature unless a range is named. The bulk moduli are Reuss's bound. Those at 0 and 300 K are the static lattice's at those temperatures' volumes, so they have only the softening that comes from swelling. The modes are grouped by frequency, and their Grüneisen parameters are weighted by heat capacity. Those, the thermal pressures and any compliances are at the volume of 0 K with zero-point motion, and the mean coefficient is the thermal pressure over three times the modulus there.", "Wavevectors q are in the reciprocal axes of the conventional cell.", "The remaining notes are on the crystal's structure and ground state.", "r²SCAN binds monovalent Cu in oxides too weakly against divalent Cu and the metal, by about 0.1 eV for each Cu atom in our test against measurement. So it makes Cu₂O unstable against CuO and Cu, though the real one is stable.", "r²SCAN puts Cu's and Ag's filled d levels too high, so such a compound's gap is typically 0.8 to 1.5 eV too narrow, and can close."], "caution": "Some of these results are doubtful; see the notes after them.", "values": {"mean_linear_expansion_at_300_K_1e-6_per_K": 3.6, "expansion_by_axis_at_300_K_1e-6_per_K": {"a": 3.4, "b": 3.4, "c": 3.9}, "thermal_pressure_by_axis_at_300_K_MPa_per_K": {"a": 1.1, "b": 1.1, "c": 1.3}, "compliances_at_0_K_per_TPa": {"S11 + S12": 5.91, "S13": -2.25, "S33": 6.68}, "mean_linear_expansion_by_temperature_1e-6_per_K": {"100 K": null, "200 K": 2.5, "300 K": 3.6, "400 K": 4.1, "500 K": 4.4, "700 K": 4.7, "1000 K": 4.9, "1300 K": 5.0}, "mean_linear_expansion_from_300_to_1000_K_1e-6_per_K": 4.6, "fully_quasi_harmonic_expansion_at_300_K_1e-6_per_K": 3.7, "mean_gruneisen_parameter_at_300_K": 0.59, "mean_frequency_by_half_of_the_modes_cm-1": {"lower": 117, "upper": 418}, "gruneisen_parameter_by_half_of_the_modes": {"lower": -0.1, "upper": 1.6}, "part_of_mean_expansion_by_half_of_the_modes_1e-6_per_K": {"lower": -0.4, "upper": 4.0}, "thermal_pressure_at_300_K_MPa_per_K": 1.1, "zero_point_swelling_percent_of_volume": 0.5, "volume_at_300_K_Å3_per_atom": 18.2, "density_at_300_K_g_per_cm3": 5.35, "static_bulk_modulus_GPa": 107, "bulk_modulus_at_0_K_GPa": 105, "bulk_modulus_at_300_K_GPa": 105, "heat_capacity_at_constant_pressure_at_300_K_J_per_K_mol_atoms": 21.1, "specific_heat_at_300_K_J_per_g_K": 0.36, "calculated_wavevectors": [{"at": "q = (0, 1/4, 1/2)", "percent_of_zone": 25.0, "modes_as_cm-1_and_gruneisen_parameter": [[44, -3.0], [64, -0.1], [97, 0.2], [115, 1.1], [150, 0.6], [183, 1.3], [275, 1.99], [291, 1.61], [299, 1.54], [405, 1.34], [610, 1.2], [641, 1.19]]}, {"at": "q = (1/4, 0, 1)", "percent_of_zone": 25.0, "modes_as_cm-1_and_gruneisen_parameter": [[78, -0.9], [79, 0.4], [104, -0.2], [106, 0.1], [143, 1.0], [181, 1.51], [248, 2.58], [292, 1.56], [321, 1.38], [382, 1.46], [604, 1.15], [663, 1.17]]}, {"at": "q = (1/4, 1/4, 0)", "percent_of_zone": 25.0, "modes_as_cm-1_and_gruneisen_parameter": [[50, -6.2], [92, 0.2], [92, -1.1], [133, 1.6], [167, 1.4], [193, 1.59], [252, 2.05], [291, 1.59], [299, 1.55], [428, 1.21], [598, 1.15], [625, 1.29]]}, {"at": "q = (1/4, 1/4, 3/2)", "percent_of_zone": 25.0, "modes_as_cm-1_and_gruneisen_parameter": [[53, -5.5], [94, 0.2], [97, -0.5], [141, 1.4], [144, 0.6], [199, 1.96], [251, 2.42], [294, 1.46], [310, 1.38], [415, 1.29], [592, 1.18], [637, 1.23]]}]}, "measured": ["Measured: bulk modulus 154 GPa (delafossite, powder, 298 K, 3rd-order Birch-Murnaghan fit, high-pressure XRD).", "Measured: bulk modulus 154 GPa (delafossite, rhombohedral, powder, high-pressure XRD).", "Measured: volume 18.10 Å³/atom (diffraction)."], "structure": {"cell": {"a": 3.853, "c": 16.889}, "sites": [["La", "3a", 0, 0, 0], ["Cu", "3b", 0, 0, 0.5], ["O", "6c", 0, 0, 0.3937]], "relaxed_in": "r²SCAN", "starting_structure": "a measured one from the Crystallography Open Database"}, "ground_state": {"method": "r²SCAN", "program": "dft", "energy_above_hull_meV_per_atom": 19, "magnetic_order": "none"}, "notes_on_the_results": {"notes": ["As a check, a set that samples the zone more coarsely (2 special wavevectors, in supercells of up to 16 atoms) gives a mean coefficient of 3.1 × 10⁻⁶/K and a mean Grüneisen parameter of 0.52, both at 300 K. Along an axis the two sets' coefficients differ by up to 0.5 × 10⁻⁶/K. Both sets were chosen by the learned potentials PET-MAD and PET-OMat, which give 4.0 and 6.6 × 10⁻⁶/K for the mean coefficient at 300 K, on structures that the potentials relaxed and DFT didn't.", "At 100 K these wavevectors give a mean coefficient of 0.1 × 10⁻⁶/K, which may be far off and isn't counted as a result, since they stand poorly for the lowest modes.", "In the coarser set of wavevectors, the Grüneisen parameters of the groups of modes differ by up to 0.11, and their mean frequencies by up to 1%.", "Modes with a negative Grüneisen parameter, which stiffen as the crystal swells, take 2.6 × 10⁻⁶/K from the mean coefficient, which is 42% of what the rest adds. In the coarser set that share is 50%. They lie at 56 cm⁻¹ on average, with 60% of their kinetic energy on La.", "In DFT the crystal has no imaginary mode at the wavevectors that were calculated for these numbers, near the volume that zero-point motion gives it. It is stable throughout the zone in the learned potentials PET-MAD and PET-OMat, on structures that the potentials relaxed and DFT didn't.", "A separate calculation of its harmonic spectrum, by frozen waves, found no imaginary mode at its own wavevectors."]}, "run_times": {"this_property": ["The learned potential PET-MAD, relaxation, and quasi-harmonic phonons in supercells (4-atom unit cell): 72 s on 4 vCPUs (AMD EPYC).", "The learned potential PET-OMat, relaxation, and quasi-harmonic phonons in supercells (4-atom unit cell): 55 s on 4 vCPUs (AMD EPYC).", "r²SCAN single point, 72 runs: from 6 s (4 atoms, 320 k-points) to 53 s (16 atoms, 60 k-points) on 4 vCPUs (AMD EPYC), summing to 39 min.", "Together these used 2.7 vCPU-hours."]}}